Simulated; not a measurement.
{"formula": "La3Ag2Au4", "space_group": "C2/m", "property": "electric field gradients and quadrupole couplings", "method": {"name": "r²SCAN", "program": "dft", "known_error": "These runs use's own PAW data, which differ from the ground state's."}, "notes": ["The gradients are for atoms at rest. Vzz is the tensor's principal value of largest size. A coupling is the size of eQVzz/h, for the isotope's tabulated quadrupole moment Q (Stone, IAEA, INDC(NDS)-0833, 2021). A site's number counts its element's sites in the structure's order.", "Spin–orbit coupling is left out, which can move the gradients at and beside Au. In our tests it moved some heavy elements' by next to nothing, and Bi's in Bi₂Se₃ by over half."], "caution": "Some of these results are doubtful; see the notes after them.", "structure": {"cell": {"a": 11.184, "b": 4.724, "c": 9.091, "beta": 114.14}, "sites": [["La", "2a", 0, 0, 0], ["La", "4i", 0.3401, 0, 0.3244], ["Ag", "4i", 0.3763, 0, 0.7103], ["Au", "4i", 0.0643, 0, 0.3958], ["Au", "4i", 0.2808, 0, 0.9424]], "relaxed_in": "r²SCAN", "starting_structure": "a calculated one from the Alexandria database"}, "values": {"sites": {"La1": {"Vzz_1e21_V_per_m2": 3.74, "asymmetry": 0.01, "isotope": "139La", "quadrupole_coupling_size_MHz": 18.6, "highest_NQR_line_MHz": 4.0}, "La2": {"Vzz_1e21_V_per_m2": 4.53, "asymmetry": 0.21, "isotope": "139La", "quadrupole_coupling_size_MHz": 22.6, "highest_NQR_line_MHz": 4.82}, "Ag": {"Vzz_1e21_V_per_m2": 12.8, "asymmetry": 0.14}, "Au1": {"Vzz_1e21_V_per_m2": 29.1, "asymmetry": 0.24, "Vzz_axis": "at 90° to its shortest bond (to Ag)", "isotope": "197Au", "quadrupole_coupling_size_MHz": 385, "highest_NQR_line_MHz": 194}, "Au2": {"Vzz_1e21_V_per_m2": 35.3, "asymmetry": 0.01, "Vzz_axis": "at 86° to its shortest bond (to Ag)", "isotope": "197Au", "quadrupole_coupling_size_MHz": 466, "highest_NQR_line_MHz": 233}}}, "ground_state": {"method": "r²SCAN", "program": "dft", "energy_above_hull_meV_per_atom": 8, "magnetic_order": "none"}, "notes_on_the_results": {"notes": ["By Löwdin's projections in the DFT code, Au1's d orbitals hold 9.67 electrons, and dxy + dx²−y² − (dxz + dyz)/2 − dz² is −0.02, with z along the axis of Vzz; Au2's d orbitals hold 9.65 electrons, and dxy + dx²−y² − (dxz + dyz)/2 − dz² is −0.02, with z along the axis of Vzz. These counts move charge from anions to cations, so they compare only between sites with like neighbours, and to about 0.03 electron. A positive imbalance makes Vzz more positive, but uneven p orbitals, which aren't counted, often outweigh it.", "The gradient at Au1 and Au2 is less sure than the known error says. Those of linear gold(I) were 11 to 38% too small, and those of square-planar gold(III) up to 1.9 mm/s off, most of all where the measured one is near zero.", "At La1, La2 and Ag, a coarser mesh of k-points may change the gradient by up to a quarter, or by 0.04 × 10²¹ V/m² where it is small."]}, "run_times": {"this_property": ["r²SCAN single point with electric field gradients (9 atoms, 1,920 k-points): 1.8 min on 16 vCPUs (Intel Xeon).", "r²SCAN single point with electric field gradients on a coarser k-mesh as a check (9 atoms, 980 k-points): 4.2 min on 4 vCPUs (Intel Xeon).", "r²SCAN single point (9 atoms, 432 k-points): 21 s on 16 vCPUs (AMD EPYC).", "Together these used 52 vCPU-minutes."]}}